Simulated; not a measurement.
{"property": "core-level binding energies and their shifts (XPS)", "surface": "α-cristobalite SiO₂(101) with 4.9 single silanols per nm²", "species": "What this step leaves on the surface.", "step": "Co-reactant's ligand exchange, on α-cristobalite SiO₂(101) with 4.9 single silanols per nm²: first HfCp(NMe₂)₃ binds at O–H and loses NMe₂ as HNMe₂; and in this step HCOOH replaces the grafted group's NMe₂ with O₂CH, releasing HNMe₂", "equation": "O–Hf(C₅H₅)(NMe₂)₂* + HCOOH → O–Hf(C₅H₅)(NMe₂)(O₂CH)* + HNMe₂", "notation": "A star marks what is bound to the surface. The atoms before a grafted atom count the surface's hydrogens that its ligands have taken, and it may be bonded to more. Cp is cyclopentadienyl and NMe₂ is dimethylamido.", "molecules": ["HfCp(NMe₂)₃, (cyclopentadienyl)tris(dimethylamido)hafnium", "HCOOH, formic acid", "HNMe₂, dimethylamine"], "structure_from": "r²SCAN+rVV10 in our DFT code relaxed it, after a search with a learned potential. In that functional the step's energy is -0.96 eV, where a negative one is downhill. That doesn't show that the step occurs, and the product may have lower forms.", "series": ["Core levels after a step on α-cristobalite SiO₂(101) with 4.9 single silanols per nm²: first M(C₅H₅)(NMe₂)₃ binds at O–H and loses NMe₂ as HNMe₂; and in this step HCOOH replaces the grafted group's NMe₂ with O₂CH, releasing HNMe₂, changing the central atom M", "Core levels after a step on α-cristobalite SiO₂(101) with 4.9 single silanols per nm²: first a precursor of Hf binds at O–H and loses NMe₂ as HNMe₂; and in this step HCOOH replaces the grafted group's NMe₂ with O₂CH, releasing HNMe₂, changing the rest of the precursor", "Core levels after a step on α-cristobalite SiO₂(101) with 4.9 single silanols per nm²: first HfCp(NMe₂)₃ binds at O–H and loses NMe₂ as HNMe₂; and in this step HY replaces the grafted group's NMe₂ with Y, releasing HNMe₂, changing the molecule HY"], "slab": "The slab was cut from the bulk crystal, with two sheets of tetrahedra. Its lowest layers are held at the bulk's places, and their cut bonds are capped with H. Its top was annealed with the learned potential PET-MAD-S 1.6, and r²SCAN+rVV10 then chose among several forms. Here its cell has 66 O, 32 Si, 27 H, Hf, 8 C and N in all, on 1.63 nm², which makes 0.61 of the added species per nm².", "definition": "A binding energy is the energy that takes one electron out of that atom's core shell, with the other electrons relaxed and the nuclei held, as in the main line of an X-ray photoelectron spectrum (XPS). It counts from the clean face's vacuum level, with the substrate's own lines held where they are on the clean face, as spectra are aligned in practice. A measured spectrum counts from the sample's Fermi level, and so lies several eV lower, so it's the distances between the lines here, the substrate's included, that compare with one. A shift is this line less the other, so that a positive one is a higher binding energy. Its initial-state part is the change in the depth of the shell's Kohn–Sham level without a hole, and its final-state part is the rest, which is negative where the hole is better screened. Satellites, multiplets and vibrations are left out.", "method": "Plane-wave PAW DFT in VASP 6.6.1, in r²SCAN, HSE06 and PBEsol, all on that one structure, with a cutoff of 450 eV, real-space projectors, Gaussian smearing of 0.05 eV, the Γ point, and the Coulomb kernel cut off across the vacuum. The PAW files are O, Si_GW, H, Hf_sv_GW, C and N_GW. Each energy is the difference of two self-consistent total energies, with and without the hole (ΔSCF). The hole is spherical and has no spin, and the rest of the core is frozen. The runs have no spin. The electron leaves the slab. Our own classical correction turns the thin slab, with a hole in every cell, into a thick solid with one hole. It treats the hole as a charge in a layered dielectric (after Komsa and Pasquarello, Phys. Rev. Lett. 110, 095505, 2013), whose permittivity is the slab's own answer to a field in r²SCAN. With a hole the bands' fillings are held, with few or no empty bands, so VASP's warnings of too few bands and of their order are expected. The energy is minimised until a step gains under 3 meV, or for at most 16 steps (twice, if those still gain over 30), in PBEsol from the ground state's orbitals, and then in each other functional from the last one's. That aims at the state which grows out of the ground state, though where the hole pulls an empty level down, electrons can drift into it. Charges are Bader's, from critic2, and count the hole's own. They're only a rough guide to a shift, since a hole makes its atom's basin swell, and the border between two atoms of one element moves easily. So a species' gain of Bader electrons overstates what the hole draws from the slab, most of all where its atom is bonded to the surface. A bond here is a distance within about 0.4 Å of the sum of two covalent radii.", "scale": "The calculation gives only differences, so each functional is made to match one measured line of each element, which no shift depends on: Hf 4f7/2 at 14.2 eV from the Fermi level in hafnium (as given by the X-Ray Data Booklet), with HSE06 made to match r²SCAN on HfCl4 gas instead; O 1s at 539.9 eV in H2O gas (as given by Ozaki et al., 2016); N 1s at 405.52 eV in NH3 gas (as given by Jana and Herbert, 2023); C 1s at 290.84 eV in CH4 gas (as given by Wang and Chong, 2025); Si 2p3/2 at 107.1 eV in SiH4 gas (our estimate from the 107.3 eV that Ozaki et al., 2016 give for Si 2p, which we take for the doublet's centre). ", "known_errors": "Our lab check was on OH, water and small molecules on oxides, half of them on TiO₂. r²SCAN missed 14 measured shifts between two lines of one element in one sample by 0.30 eV on average, or 11% of their mean size (HSE06 by 0.31 eV and PBEsol by 0.29 eV), and by 1.1 at most, and had the right sign in 14 of the 14 of 0.2 eV or more. It missed 4 distances between lines of unlike elements by 0.34 eV on average, or 0.16% (HSE06 by 0.26 eV and PBEsol by 0.53 eV), and by 0.5 at most. That met our own marks. It had no case like this one, with such a species on this sort of substrate, so these values' errors may be larger. A transition metal's own line in a compound is less sure: r²SCAN missed 6 measured shifts of Ti, Cr, Fe and Co between gases by 0.45 eV on average, or 18% (HSE06 by 0.30 eV). The scale of Hf is set in a metallic crystal, and carries over to other materials less well. On such scales r²SCAN's binding energies of gases were off from measurements by -0.1 to +0.1 eV for Sn, -1.2 to -0.3 eV for Ti, -1.1 to -0.3 eV for Cr, +0.3 to +0.4 eV for Fe and +0.2 to +0.9 eV for Co (at most 0.3%), and no other element was tested. A distance between such a line and another element's has that error too, and shifts between like compounds should be surer. On the molecules by which we chose the PAW files, r²SCAN's shifts differed on average from those of all-electron PySCF, whose whole core relaxes, by 0.04 eV for Hf (2%; 3 molecules; 0.25 eV in the final-state part alone), 0.03 eV for O (2%; 8 molecules; 0.05 eV in the final-state part alone), 0.04 eV for N (1%; 8 molecules; 0.02 eV in the final-state part alone), 0.05 eV for C (1%; 10 molecules; 0.03 eV in the final-state part alone) and 0.18 eV for Si (7%; 6 molecules; 0.11 eV in the final-state part alone). In tests on a few insulators and semiconductors, a line moved by 0.03 eV on average and 0.16 at most with the holes twice as far apart, at the same coverage (21 holes, in PBEsol); by 0.03 eV on average and 0.10 at most with a thicker slab (9 holes, in PBEsol); by 0.01 eV on average and 0.08 at most with a finer k-mesh (15 holes, in PBEsol); by 0.03 eV on average and 0.13 at most with a cutoff of 600 eV and exact projectors (9 holes, in r²SCAN). Between our thin slabs of one compound, the distance of the substrate's own lines from each other varies by up to about 0.4 eV (0.7 in SrTiO₃). No shift of a surface species from a free molecule was checked against measurements, and such a one also has the error of the face's vacuum level. The lines are for this coverage, and include the field of the species in the other cells. In three PBEsol tests outside metals, a quarter of the coverage moved a line by 0.14 to 0.37 eV, or 14 to 27% of the species' change to the vacuum level. A line also depends on its structure: bonds 0.02 Å shorter moved one molecule's Hf 4f by 0.22 eV.", "substrate": {"about": "Its own lines are of a hole on one atom near the clean slab's middle, which is only 4 Å under its outermost atoms, moved by their initial-state shifts to the mean of that element's atoms there.", "binding_energy_eV": {"Si 2p3/2": {"r²SCAN": 108.64, "HSE06": 108.69, "PBEsol": 108.4}, "O 1s": {"r²SCAN": 537.97, "HSE06": 537.95, "PBEsol": 537.94}}, "electronic_permittivity_in_the_slab's_middle_in_r²SCAN": 2.2, "change_of_the_vacuum_level_from_the_clean_face's_in_r²SCAN_eV": -0.49}, "lines": [{"line": "Hf 4f7/2", "atom": "Hf1", "which_is": "Hf in C8H12HfNO2, bonded to N, 2 O and 5 C, and to O of the surface", "atoms_like_it_with_itself": 1, "bond_lengths_ang": {"N": [2.01], "O": [2.21, 2.35], "C": [2.47, 2.48, 2.49, 2.49, 2.5], "surface O": [1.98]}, "height_over_the_clean_face's_outermost_heavy_atom_ang": 1.7, "binding_energy_eV": {"r²SCAN": 21.68, "HSE06": 21.62, "PBEsol": 21.35}, "shifts": [{"from": "free HfCp(NMe2)3's Hf bonded to 3 N and 5 C", "eV": {"r²SCAN": 1.23, "HSE06": 1.23, "PBEsol": 1.18}, "initial-state_part_in_r²SCAN_eV": 1.57, "final-state_part_in_r²SCAN_eV": -0.34}], "in_r²SCAN": {"bader_charge_without_and_with_the_hole_e": [2.4, 2.4], "species'_gain_of_bader_electrons_with_the_hole": 0.18, "correction_for_the_hole's_images_already_included_eV": 2.25}}, {"line": "O 1s", "atom": "O2", "which_is": "O in C8H12HfNO2, bonded to C and Hf", "atoms_like_it_with_itself": 2, "bond_lengths_ang": {"C": [1.26], "Hf": [2.35]}, "hydrogen_bonds": ["accepted from O, 1.75 Å from the H"], "height_over_the_clean_face's_outermost_heavy_atom_ang": 1.5, "binding_energy_eV": {"r²SCAN": 538.02, "HSE06": 538.01, "PBEsol": 538.04}, "shifts": [{"from": "the substrate's own line", "eV": {"r²SCAN": 0.05, "HSE06": 0.06, "PBEsol": 0.1}, "initial-state_part_in_r²SCAN_eV": 0.26, "final-state_part_in_r²SCAN_eV": -0.21}, {"from": "free HCOOH's O bonded to C", "eV": {"r²SCAN": -0.86, "HSE06": -0.86, "PBEsol": -0.92}, "initial-state_part_in_r²SCAN_eV": 0.74, "final-state_part_in_r²SCAN_eV": -1.6}], "in_r²SCAN": {"bader_charge_without_and_with_the_hole_e": [-1.26, -0.73], "species'_gain_of_bader_electrons_with_the_hole": 0.1, "correction_for_the_hole's_images_already_included_eV": 2.25}}, {"line": "N 1s", "atom": "N3", "which_is": "N in C8H12HfNO2, bonded to 2 C and Hf", "atoms_like_it_with_itself": 1, "bond_lengths_ang": {"C": [1.44, 1.46], "Hf": [2.01]}, "height_over_the_clean_face's_outermost_heavy_atom_ang": 1.9, "binding_energy_eV": {"r²SCAN": 403.18, "HSE06": 403.19, "PBEsol": 403.35}, "shifts": [{"from": "free HfCp(NMe2)3's N bonded to 2 C and Hf (the mean of 3 such atoms, at 402.88 eV in r²SCAN, which lie from 402.71 to 402.98)", "eV": {"r²SCAN": 0.3, "HSE06": 0.31, "PBEsol": 0.27}, "initial-state_part_in_r²SCAN_eV": 0.86, "final-state_part_in_r²SCAN_eV": -0.56}], "in_r²SCAN": {"bader_charge_without_and_with_the_hole_e": [-1.28, -1.19], "species'_gain_of_bader_electrons_with_the_hole": 0.1, "correction_for_the_hole's_images_already_included_eV": 2.25}}, {"line": "C 1s", "atom": "C4", "which_is": "C in C8H12HfNO2, bonded to 3 H and N", "atoms_like_it_with_itself": 2, "bond_lengths_ang": {"H": [1.09, 1.1, 1.1], "N": [1.44]}, "height_over_the_clean_face's_outermost_heavy_atom_ang": 2.5, "binding_energy_eV": {"r²SCAN": 290.89, "HSE06": 290.89, "PBEsol": 290.85}, "shifts": [{"from": "free HfCp(NMe2)3's C bonded to 3 H and N", "eV": {"r²SCAN": 0.13, "HSE06": 0.13, "PBEsol": 0.11}, "initial-state_part_in_r²SCAN_eV": 0.55, "final-state_part_in_r²SCAN_eV": -0.42}], "in_r²SCAN": {"bader_charge_without_and_with_the_hole_e": [0.39, -0.72], "species'_gain_of_bader_electrons_with_the_hole": 0.07, "range_of_the_like_atoms'_initial-state_shifts_from_this_one_eV": [0.0, 0.07], "correction_for_the_hole's_images_already_included_eV": 2.29}}, {"line": "C 1s", "atom": "C5", "which_is": "C in C8H12HfNO2, bonded to H, 2 C and Hf", "atoms_like_it_with_itself": 5, "bond_lengths_ang": {"H": [1.08], "C": [1.41, 1.42], "Hf": [2.49]}, "height_over_the_clean_face's_outermost_heavy_atom_ang": 3.5, "binding_energy_eV": {"r²SCAN": 290.3, "HSE06": 290.42, "PBEsol": 290.33}, "shifts": [{"from": "free HfCp(NMe2)3's C bonded to H, 2 C and Hf", "eV": {"r²SCAN": 0.37, "HSE06": 0.38, "PBEsol": 0.34}, "initial-state_part_in_r²SCAN_eV": 0.83, "final-state_part_in_r²SCAN_eV": -0.46}], "in_r²SCAN": {"bader_charge_without_and_with_the_hole_e": [-0.2, -1.26], "species'_gain_of_bader_electrons_with_the_hole": 0.09, "range_of_the_like_atoms'_initial-state_shifts_from_this_one_eV": [-0.08, 0.01], "correction_for_the_hole's_images_already_included_eV": 2.33}}, {"line": "C 1s", "atom": "C6", "which_is": "C in C8H12HfNO2, bonded to H and 2 O", "atoms_like_it_with_itself": 1, "bond_lengths_ang": {"H": [1.1], "O": [1.26, 1.27]}, "height_over_the_clean_face's_outermost_heavy_atom_ang": 2.3, "doubt": "Its energy was slow to settle, probably as electrons drifted into a level that the hole pulls down. So every functional's value may include some or all of that transfer, and a measured line may be split, or lie higher. ", "binding_energy_eV": {"r²SCAN": 294.32, "HSE06": 294.7, "PBEsol": 294.05}, "shifts": [{"from": "free HCOOH's C bonded to H and 2 O", "eV": {"r²SCAN": -1.41, "HSE06": -1.21, "PBEsol": -1.54}, "initial-state_part_in_r²SCAN_eV": 0.48, "final-state_part_in_r²SCAN_eV": -1.89}], "in_r²SCAN": {"bader_charge_without_and_with_the_hole_e": [1.64, 0.45], "species'_gain_of_bader_electrons_with_the_hole": 0.11, "correction_for_the_hole's_images_already_included_eV": 2.27}}, {"line": "O 1s", "atom": "O7", "which_is": "surface O bonded to Si, and to Hf of the species", "atoms_like_it_with_itself": 1, "bond_lengths_ang": {"Si": [1.59], "species Hf": [1.98]}, "height_over_the_clean_face's_outermost_heavy_atom_ang": -0.3, "binding_energy_eV": {"r²SCAN": 536.39, "HSE06": 536.35, "PBEsol": 536.44}, "shifts": [{"from": "the substrate's own line", "eV": {"r²SCAN": -1.58, "HSE06": -1.6, "PBEsol": -1.5}, "initial-state_part_in_r²SCAN_eV": -0.9, "final-state_part_in_r²SCAN_eV": -0.68}], "in_r²SCAN": {"bader_charge_without_and_with_the_hole_e": [-1.48, -0.84], "correction_for_the_hole's_images_already_included_eV": 2.12}}], "agreement_of_the_functionals": {"shifts_whose_sign_they_agree_on": 7, "shifts_whose_sign_they_disagree_on": 0, "other_shifts_within_0.1_eV_of_zero_in_one_or_more": 1, "their_mean_span": "0.09 eV, or 12% of the shifts' mean size"}, "clean_face's_top_atoms'_binding_energies_in_r²SCAN_eV": ["O bonded to H and Si, 0.3 Å deep: 538.52", "O bonded to 2 Si, 1.3 Å deep: 538.13", "O bonded to 2 Si, 1.9 Å deep: 538.04", "O bonded to 2 Si, 2.9 Å deep: 537.98"], "structure": {"about": "In Å, with z along the outward normal. The atoms with lines are numbered, and the rest of the species and the slab's nearest atoms follow.", "cell_ang": [[12.857, 0.0, 0.0], [-2.052, 12.692, 0.0], [0.0, 0.0, 23.0]], "atoms": ["Hf1 0.00 0.00 0.00", "O2 1.21 2.01 -0.18", "N3 0.30 -1.98 0.21", "C4 -0.29 -3.16 0.79", "C5 -1.65 -0.32 1.84", "C6 2.05 1.53 0.62", "O7 0.08 0.15 -1.97", "C -2.37 0.75 -0.05", "C -2.34 -0.50 0.62", "C -1.23 1.03 1.92", "C -1.68 1.69 0.75", "H -2.81 0.94 -1.02", "H -2.77 -1.42 0.25", "H -1.44 -1.09 2.58", "H -0.66 1.47 2.72", "H -1.49 2.72 0.49", "C 1.61 -2.28 -0.35", "H -0.39 -3.95 0.04", "H 0.33 -3.55 1.61", "H -1.28 -2.95 1.18", "H 1.56 -3.10 -1.07", "H 2.04 -1.42 -0.88", "H 2.34 -2.56 0.43", "O 1.83 0.41 1.16", "H 2.97 2.08 0.86", "Si 0.06 -0.41 -3.46", "H 0.48 3.27 -1.14", "H 4.06 -0.36 -1.54", "H -2.31 3.48 -1.75", "O -2.73 1.36 -3.60", "O 0.66 0.69 -4.49", "O 0.96 -1.76 -3.58", "O -1.43 -0.86 -3.92", "O -0.15 3.85 -1.62", "O -3.24 3.44 -2.02", "O 3.78 0.56 -1.62", "O 4.15 -2.86 -2.02", "O -0.18 -4.14 -3.02", "O 2.34 -3.92 -3.70", "O -1.80 -5.83 -1.68", "O -3.91 -0.96 -3.01", "Si 0.86 -3.32 -3.96", "Si -3.52 2.77 -3.49", "Si -2.88 -0.19 -4.01", "H -1.42 -6.70 -1.52", "Si 3.89 -3.53 -3.49", "H 5.06 -2.90 -1.70", "Si 1.47 2.09 -4.52", "Si -1.46 -5.12 -3.11"]}, "run_times": ["the ground state of a slab in VASP, in PBEsol and then r²SCAN and then HSE06, with its answer to a field (135 atoms): 2,124 s on 16 vCPUs (AMD EPYC).", "a core hole of a slab in VASP, in PBEsol and then r²SCAN and then HSE06, 7 runs (135 atoms): 1,056 to 1,878 s each on 16 vCPUs (AMD EPYC)."]}